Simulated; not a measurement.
{"formula": "Cu2TiSe3", "space_group": "C2/m", "property": "point defect", "of": {"defect": "Nb on Ti's site"}, "method": {"name": "r²SCAN supercell at one k-point, searched from several starting structures in PBEsol, corrected for its size, and set against HSE06's band edges", "program": "VASP 6.6.1, with our DFT code for the band edges and the permittivity, our DFT code for the search for higher spins, and pydefect 0.10.1 for the correction"}, "notes": ["The remaining notes are on the crystal's structure and ground state.", "r²SCAN puts Cu's and Ag's filled d levels too high, so such a compound's gap is typically 0.6 to 1.1 eV too narrow, and can close."], "caution": "Some of these results are doubtful; see the notes after them.", "values": {"host_band_gap_eV": 0.84, "stable_charges": [1, 0], "further_charges_may_be_stable": true, "transition_levels": [{"charges": "+1/0", "above_valence_band_eV": 0.52, "below_conduction_band_eV": 0.32}], "formation_energy_with_fermi_level_at_valence_band_top_eV": {"+1": 0.38, "0": 0.9, "-1": 1.93}, "formation_energy_with_fermi_level_in_mid_gap_eV": 0.8, "growth_for_these_energies": {"favours_the_defect": "most", "chemical_potentials_from_elements_at_0_K_eV": {"Nb": -2.11, "Ti": -2.51}, "in_equilibrium_with": ["elemental Cu", "solid TiSe₂ from the Materials Project", "solid Cu₃NbSe₄ from the Materials Project"]}, "unpaired_electrons": {"+1": 0, "0": 1}, "capture_of_a_carrier": {"charge_before": 0, "captures": "hole", "zero_phonon_line_eV": 0.52, "relaxation_energy_eV": 0.12, "mean_phonon_energy_meV": null, "huang_rhys_factor": null, "classical_barrier_to_nonradiative_capture_eV": null, "emission_peak_if_radiative_eV": 0.4, "emission_width_at_300_K_eV": 0.18}}, "structure": {"cell": {"a": 18.724, "b": 3.758, "c": 6.691, "beta": 95.09}, "sites": [["Cu", "4i", 0.0418, 0, 0.1635], ["Cu", "4i", 0.2898, 0, 0.5626], ["Ti", "4i", 0.3532, 0, 0.9427], ["Se", "4i", 0.0901, 0, 0.8431], ["Se", "4i", 0.2448, 0, 0.2107], ["Se", "4i", 0.4172, 0, 0.6409]], "relaxed_in": "r²SCAN", "starting_structure": "a calculated one, made by putting other elements into a structure from the Materials Project or the Crystallography Open Database and relaxing it with the learned potential PET-OMat"}, "ground_state": {"method": "r²SCAN", "program": "our DFT code", "energy_above_hull_meV_per_atom": 0, "magnetic_order": "none"}, "notes_on_the_results": {"notes": ["Charges from +1 to −1 were calculated, in a supercell of 48 atoms whose images lie 10.1 Å apart. There, at one mean-value k-point, away from Γ, VASP relaxed eleven defect structures with PBEsol, and then, with r²SCAN, the best at each charge that the defect held. A relaxation stops, often at its first step in the second functional, once it is predicted to gain under 4 meV more in the first or 8 meV in the second, and that gain is counted. One that runs out of steps may have up to 50 meV left. The size correction (after Kumagai and Oba) uses a static permittivity of 12 to 31 by axis, from our DFT code's perturbation theory with r²SCAN. That functional gives this crystal a direct gap of only 0.47 eV, so the permittivity is a rough one, from a coarse k-mesh that avoids the points of high symmetry.", "Aligned by the mean electrostatic potential, HSE06's valence-band top lies 0.35 eV below r²SCAN's, and its conduction-band bottom 0.16 eV above r²SCAN's, whose gap is 0.33 eV with the supercell's settings. Unless it is said below, a deep level stays put while those edges move, so its depth changes by that edge's shift.", "No negative state was found to be stable in the gap (though the crossing (0/−1) lies only 0.20 eV inside the conduction band).", "At a charge of +1, it has 6 Se at 2.49 to 2.84 Å and 3 Cu at 2.74 to 2.85 Å, where Ti had 6 Se at 2.44 to 2.83 Å and 3 Cu at 2.71 to 2.85 Å. At a charge of 0, with one unpaired electron and 60% of the atoms' spin on one Nb, it has 6 Se at 2.51 to 2.84 Å and 3 Cu at 2.73 to 2.87 Å, where Ti had 6 Se at 2.44 to 2.83 Å and 3 Cu at 2.71 to 2.85 Å.", "Where a closed shell's last filled and first empty orbitals lay close in energy and were at least partly localised, our DFT code relaxed it in r²SCAN both without spin and as a triplet. For the charge of −1, where they lay 0.25 eV apart, the triplet was then relaxed in VASP too, and there it lies 0.23 eV lower than the closed shell once the spread carriers have moved with the band edges (0.07 eV lower before), and so takes its place. No state with opposed spins and no net moment was sought.", "At a charge of 0 the defect can capture a hole from the valence-band top, which frees 0.52 eV. The atoms then move, by 1.4 amu^½ Å in mass-weighted distance, and give 0.12 eV to phonons, so the emission peaks at 0.40 eV. Of that relaxation, 0.05 eV is the correction for the cell's size, mostly for the ions' polarisation beyond it. The motion and its forces are only those within the cell. They relax too little within the cell for the phonons' energy to be told from noise, but by a classical estimate the band is 0.18 eV wide at half its height at 300 K. As it came, that energy is 23 meV, for a Huang–Rhys factor of 4.9, which is only for information. The two states' parabolas cross 0.35 eV up, which is the classical barrier to capture without light. Any error in HSE06's gap passes into these energies. This isn't the light of a transition within Nb's own d or f shells, which wasn't calculated. With so little relaxation the barrier can't be told from noise either. In our tests in GaN, this method's emission peaks were 0.15 to 0.9 eV too low.", "Where Nb has a partly filled d or f shell, its levels are less sure, since r²SCAN misplaces such a shell. At a charge of −1 the extra electrons spread widely from each of the search's usual starting structures that settled in PBEsol, whose conduction band lies too low. So four distorted starting structures were relaxed again at a k-point where that band lies 0.19 eV higher. None gave a settled structure with those electrons localised in the gap. The triplet at that charge comes from a separate test. A DX centre isn't ruled out.", "At a charge of −1, where it isn't stable, the last carriers may be the band's own, which only so small a cell holds near the defect. Only the nearest neighbours are listed, so longer bonds may be left out."], "on_the_method": {"known_error": "Twenty donors' levels were 0.15 eV from measured ones on average, but the seven deeper than 0.1 eV were 0.4 off and the worst 1.4; formation energies were 0.5 eV off for Schottky and Frenkel pairs, nearly all in halides, and a like calculation of neutral oxygen vacancies was 0.8 eV off."}}, "run_times": {"this_property": ["Our DFT code, r²SCAN single point (12 atoms, 36 k-points): 9 s on 4 vCPUs (Intel Xeon).", "Our DFT code, HSE06 single point with band energies (12 atoms, 80 k-points, bands at 4 k-points): 4.3 min on 16 vCPUs (AMD EPYC).", "Our DFT code, HSE06 single point (12 atoms, 80 k-points): 3.1 min on 16 vCPUs (AMD EPYC).", "Our DFT code, r²SCAN single point with band energies (12 atoms, 135 k-points, bands at 4 k-points): 23 s on 4 vCPUs (Intel Xeon).", "Our DFT code, r²SCAN DFPT permittivity and Born charges with their ground state (12 atoms, 36 k-points): 3.6 min on 16 vCPUs (AMD EPYC).", "Our DFT code, r²SCAN DFPT Γ-point phonons with their ground state (12 atoms, 36 k-points): 16 min on 16 vCPUs (AMD EPYC).", "pydefect, finite-size charge corrections, 15 runs: 2 to 3 s each on 4 vCPUs (AMD EPYC), summing to 41 s.", "Our DFT code, r²SCAN relaxation of a supercell's atoms, to compare its spins, 2 runs (48 atoms, 1 k-point): 2.2 min (2 steps) and 11 min (spin-polarised, 4 steps) on 4 vCPUs (Intel Xeon).", "Its runs, timed or not, include those on the perfect crystal, and any on an element, but not those behind its hull of competing phases."]}}